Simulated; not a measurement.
{"film": "amorphous In–Ga–Zn oxide (In:Ga:Zn = 2:3:1)", "defect": "a doubly ionised oxygen vacancy", "series": "Oxygen vacancies in whole cells of amorphous In–Ga–Zn oxides, from film to film", "method": "Plane-wave PAW DFT in our DFT code, at the one k-point (¼, ¼, ¼) and at the film's own fixed lattice. r²SCAN found the structures, with the middle of a smooth cutoff at 330 eV in the searches and then at 540 eV. HSE06, DD-PBE0 and HISS are single points at those structures, at 510 eV. DD-PBE0 has 1/ε∞ = 0.282 of exact exchange, by the film's calculated ε∞, and HISS is a double range-separated hybrid. An even number of electrons was relaxed without spin, and then tested for a lower magnetic state in r²SCAN, but not in the hybrids. \"HSE06, relaxed\" has each structure converged again in HSE06. The search alone was at the k-point (½, ½, ½). A site is named by the metals about its O in the perfect film. A vacancy's site is the O's place that is left over when all O are matched to those by the least movement. The vacancy was relaxed at every O, and again with each near O halfway into it. Further starts came from a learned potential, which relaxed nine hard shakes at every O, and annealed the 16 lowest sites for 16 ps at up to 900 K. The neutral vacancy was relaxed at every O and about the lowest ionised forms, with metals drawn together, but had no anneal of its own, which may raise the level. A neutral form counts only if it keeps its electrons, though one that gives them to the conduction band may lie lower. A minimum or a hop wasn't kept if its atoms that move over 0.5 Å (16 or more, for a neutral form) form a chain across the cell, and so join their own images. A glass can relax for good when it's disturbed. So at low or limiting minima the defect was undone and the film relaxed, and any gain of over 0.05 eV was added back there, and at each minimum that is nearer to that film than to the first. That test can miss a gain, so a low site may still owe some of its depth to one. It can also find a gain that a form hadn't taken, which puts that form too high. A vacancy's O was put back in its own place and in other holes, 24 of them for the lowest sites. A minimum's chain across the cell was counted from the first film. But once the search had ended, up to two refused minima of charge +2 were tested further, if they lay over 0.05 eV under the lowest and had no chain as counted from a film that had relaxed for good. Each was kept if it stayed that low after more tests for a gain, and also after allowing for its change against plain vacancies in a cell four times as large. A gain that those tests found was also added back at any kept minimum that is nearer to its film than to every earlier one. The table's energies are r²SCAN single points at 540 eV on the search's structures. An O's lowest minimum may also be one that the search for hops came upon, and the low sites were searched hardest. The cell's lowest were relaxed again at 540 eV. A linear fit of ours, of the hybrids' energies to interatomic distances, then picked any further minima of charge +2 that a hybrid might put under the lowest, and up to three of those were converged too. One was passed over if it lay in another relaxed film, or if its own or a neighbour's undoing showed a gain in r²SCAN, or by that fit one of over half its depth in a hybrid. No value is the fit's. A formation energy has the Fermi level at the same method's conduction edge, with the atoms at rest, counts O from ½O₂ and H from ½H₂, and has Kumagai and Oba's correction for a charge's images, as the mean over the cell's converged structures at that charge. The level is the Fermi level at which the lowest forms that were found at the two charges tie, wherever they lie in the cell. It's counted from that edge, so one in the gap is negative. Lengths, charges and harmonic wavenumbers are r²SCAN's. In, Ga and Zn count as bonded to O within 2.65, 2.35 and 2.5 Å, and to H within 2.45, 2.2 and 2.25. A bond to O is broken or made if it passes that by 0.15 Å on both sides.", "film's_making": "The film is modelled by 8 cubic, periodic and stoichiometric cells of 174 atoms, with no surface and no hydrogen of their own. A learned potential cooled each from a melt, at 10 K/ps from 1,900 to 700 K, at no pressure. r²SCAN relaxed the cells to zero pressure, though a cube keeps a shear stress of about 1 GPa, and aged them: it put a vacancy (neutral, and +2) or a proton at each O, or a hydride beside each metal atom, relaxed, undid that and relaxed again, and kept any form that was over 0.04 eV lower with no O–O or metal–metal bond. A wider search can still find lower ones. A sputtered or ALD film isn't made so, and its structure may differ.", "known_errors": "In six cells of different compositions, r²SCAN's search for the ionised vacancy went on with more starts at every O, about 65% more hops and a longer anneal at 1,000 K, which lowered the lowest site in two, by 0.05 and 0.15 eV (2 and 10% of the long-range barrier). None of those cells was of lowered density. A minimum that is nearer to several relaxed films than to the first takes the greatest of their gains, which may be too much. At the search's own sites every method takes r²SCAN's gain, which the lowest has in about a third of the cells. Some of a site's depth in a hybrid may be a gain of the film's that r²SCAN lacks. The remaining tests were of defects at single sites in such films. Forms in five compositions were relaxed again in cells eight times as large, in r²SCAN at the lower cutoff and with no new search. Some bare vacancies then gave their electrons to the band, and fell by 0.4 to 1.5 eV (30% of r²SCAN's gap or more), so the small cell can hold forms that a film wouldn't. They were all three neutral ones whose filled level lay within 0.3 eV of the conduction edge, three of 13 from there to 0.7, and seven of nine at +1 within 0.6, but none of 13 deeper forms. With electrons kept at the defect, 39 levels moved by 0.05 eV (root mean square; 4% of that gap), and 81 formation energies by 0.06, but 20 others, in which more than five atoms move over 0.5 Å, by 0.18 (15%). At the same structures, 16 r²SCAN levels differed in VASP by 0.04 eV, and 40 formation energies by 0.07 (root mean squares; 3 and 5% of the gap). From each method's conduction edge, 29 levels lay on average 0.57 eV higher in r²SCAN than in the RPA with G₀W₀'s edge, and 0.40 higher in HSE06 (19 and 14% of G₀W₀'s gap). DD-PBE0's and HISS's differed from the RPA's by 2 and 5% of it (root mean squares), though their gaps are 17% wider.", "lab_check": "We found no measured thermodynamic level or formation energy of this defect in an amorphous film, so those and their trends with composition are unchecked. In crystalline ZnO, each method makes the vacancy deep, with no stable +1 charge, as is observed. Its filled level's depth there was 32% (1.0 eV) less than its absorption peak's energy in HSE06, which misses our bar of 0.8 eV, and 9 to 11% less in DD-PBE0 and HISS. With no bar set, 53 neutral vacancies' filled levels in amorphous InGaZnO₄ were compared with the mean optical depths of states in two sorts of transistor, which were put down to vacancies only by comparison with DFT. On average HSE06's were 17 and 31% too shallow, DD-PBE0's 36 and 13% too deep, and HISS's within 15%. HSE06's gap of amorphous InGaZnO₄ is 21% under measured ones, and DD-PBE0's and HISS's are 8 to 9% over.", "cell": {"name": "cell 3", "atoms": "In24 Ga36 Zn12 O102", "side_Å": 12.95, "film's_density_g/cm³": 5.81, "defects_per_cm³": "5e+20"}, "table_in_r²SCAN": {"columns": "the O that was taken out and its metals; after a plain relaxation, the O whose place is vacant, the furthest move of an atom in Å and the energy; and the energy of the lowest minimum that was found with the first O's place vacant. Energies are in eV, over the table's lowest.", "rows": ["72 InGaZn 72 1.3 1.52 0.83", "73 Ga2Zn 73 0.8 1.59 1.41", "74 Ga2Zn 74 0.6 2.66 2.65", "75 Ga3 75 1.1 3.63 3.15", "76 InGaZn 76 0.9 2.15 1.64", "77 InGaZn2 77 1.0 2.31 2.30", "78 Ga2Zn 78 1.1 1.14 1.04", "79 Ga3 79 0.8 1.37 0.60", "80 Ga3 101 2.4 1.89 1.39", "81 InGa2 81 0.9 2.13 2.13", "82 Ga3 125 2.3 0.24 2.46", "83 InGa2 83 1.2 1.41 1.41", "84 In2GaZn 84 1.0 1.11 1.04", "85 In2Ga 85 1.5 0.39 0.33", "86 In2Ga 144 1.9 1.69 2.25", "87 In2Ga 87 0.8 1.80 1.80", "88 InGa2 102 2.2 0.19 1.53", "89 In2Ga 89 1.1 0.42 0.15", "90 InGa2 90 1.0 2.77 2.11", "91 Ga2Zn 91 1.0 2.63 2.50", "92 Ga4 159 2.2 0.24 none", "93 InGa2 93 1.0 1.32 1.26", "94 Ga3 94 0.8 1.94 1.94", "95 In2Zn2 95 0.7 1.20 1.20", "96 In2Ga 96 0.9 0.78 0.78", "97 InGaZn 97 1.1 0.60 0.25", "98 InGaZn 98 0.9 1.56 1.02", "99 In2Ga2 99 1.2 2.80 2.80", "100 InGa3 100 0.6 2.19 1.65", "101 Ga2Zn 101 1.4 0.93 0.65", "102 InGa3Zn 102 1.1 0.19 0.19", "103 InGaZn2 103 1.6 1.41 1.28", "104 In2Ga2 104 0.7 1.40 1.19", "105 InGa2 90 1.7 2.11 1.32", "106 InGa3 106 1.0 2.67 2.67", "107 In2GaZn 107 0.9 1.58 1.47", "108 Ga2Zn2 105 1.7 1.32 0.78", "109 InGa3 109 0.7 2.57 2.57", "110 In2Ga2 111 2.1 1.89 2.89", "111 In3Ga 111 0.7 1.89 1.89", "112 In3Zn 112 1.1 2.61 2.50", "113 InZn2 113 0.7 2.07 1.91", "114 InGa2 114 0.9 1.42 0.91", "115 In3Zn 115 0.6 1.44 1.44", "116 In3Ga 125 2.1 0.24 1.77", "117 InGaZn 117 0.8 3.11 3.11", "118 InGa2 118 0.9 2.19 2.19", "119 In2Zn2 119 0.6 1.98 1.77", "120 InGaZn2 166 1.9 0.78 0.65", "121 InGaZn 121 0.9 2.19 2.08", "122 In2Ga 122 1.1 1.55 1.55", "123 In3Zn 123 1.1 1.05 0.45", "124 In2GaZn 124 1.6 1.97 1.97", "125 In2GaZn 125 1.2 0.24 0.17", "126 Ga2Zn 126 1.1 2.82 2.82", "127 InGa2Zn 127 0.8 1.82 1.44", "128 InGa2Zn 95 1.8 1.62 none", "129 InGa2 129 0.7 1.56 1.56", "130 InGaZn 130 0.9 1.50 1.50", "131 In2GaZn 131 0.5 2.16 1.97", "132 In2Ga2 132 1.2 3.48 3.48", "133 In2Ga 133 0.8 1.55 1.43", "134 In2Zn 134 0.8 1.43 1.43", "135 InGa2Zn 102 2.8 0.19 2.65", "136 InGa2 136 1.2 1.17 1.13", "137 InGaZn2 171 2.6 1.08 3.46", "138 InGa2 138 0.9 1.33 1.30", "139 In2Ga 139 0.6 2.31 2.31", "140 InGa2 140 1.0 2.43 1.87", "141 Ga2Zn 141 0.5 2.53 2.53", "142 In3Ga 142 1.3 3.12 3.12", "143 In2Zn 143 0.7 0.92 0.91", "144 In2Ga 159 2.3 0.24 1.34", "145 InGa2 145 1.1 2.07 1.60", "146 InGa2 120 2.0 1.41 3.80", "147 Ga2Zn 169 1.6 1.17 1.21", "148 In3Ga 115 2.4 1.44 none", "149 Ga2Zn 149 0.9 2.84 2.80", "150 In2GaZn 150 2.4 1.34 1.07", "151 In2Ga2 151 1.0 1.96 1.96", "152 In2Ga 152 0.7 0.91 0.87", "153 In2Ga2 102 2.7 0.31 none", "154 InGa2 154 1.0 2.96 2.71", "155 In2GaZn 155 0.7 0.82 0.83", "156 In3Zn 156 0.7 1.78 1.56", "157 In2GaZn 157 0.5 2.26 2.26", "158 InGaZn 152 2.8 0.91 1.11", "159 InGa2 159 0.7 0.24 0.00", "160 InGa2 160 1.1 2.49 2.49", "161 In3 161 1.0 2.24 2.14", "162 In2Ga 162 0.9 1.63 1.60", "163 InGa2 163 1.0 2.14 2.14", "164 InGa2 164 1.0 1.68 1.68", "165 In2Ga 165 0.5 2.58 2.57", "166 InGaZn 166 1.0 0.78 0.51", "167 InGa2 167 1.4 1.72 1.72", "168 InGa2 168 1.0 2.58 2.31", "169 InGa2 169 1.1 1.12 0.94", "170 InGa2 170 1.0 2.21 2.21", "171 In2Ga2 171 1.0 1.08 1.03", "172 InGa3 172 0.6 2.16 1.55", "173 In3Ga 169 1.4 1.12 none"], "after_a_plain_relaxation": {"mean_eV": 1.64, "standard_deviation_eV": 0.8, "mean_by_metals_eV": {"InGa2Zn": "1.21 at 3 sites", "In2Ga": "1.32 at 12 sites", "InGaZn2": "1.39 at 4 sites", "In2GaZn": "1.43 at 8 sites", "In3Ga": "1.56 at 5 sites", "InGaZn": "1.59 at 9 sites", "In3Zn": "1.72 at 4 sites", "InGa2": "1.77 at 23 sites", "Ga3": "1.81 at 5 sites", "In2Ga2": "1.84 at 7 sites", "Ga2Zn": "2.03 at 9 sites", "InGa3": "2.40 at 4 sites"}}}, "cell's_gap_eV": {"r²SCAN": 1.6, "HSE06": 2.73, "DD-PBE0": 3.75, "HISS": 3.66, "HSE06, relaxed": 2.84}, "lowest_at_charge_+2": [{"site": "O 159 (InGa2)", "its_metals_in_the_perfect_film_(and_how_many_O_each_has)": "Ga at 1.88 Å (5 O), Ga at 1.88 Å (4 O), In at 2.21 Å (6 O)", "film's_change": {"furthest_move": "Ga by 0.73 Å", "move_over_0.5_Å": "2 Ga and 2 O", "bonds_broken": "1 In–O, 1 Ga–O and 1 Zn–O", "bonds_made": "2 In–O and 3 Ga–O"}, "atoms_within_3.5_Å_xyz": "O -1.76 0.89 0.66; O 0.27 -1.72 -1.33; O 1.05 1.94 -0.63; Ga -0.81 2.13 -0.26; Ga 1.39 -0.42 -1.90; In -0.84 -2.41 0.33; Zn 2.20 -1.30 1.10; O 2.71 -0.23 -0.57; O 0.68 -2.34 1.78; Ga 2.65 1.46 0.41; O 2.36 0.46 1.95; Ga -1.88 0.60 2.49; O 0.62 0.85 -3.00; O -1.81 -1.28 2.39; O -1.60 2.16 -1.89; O -2.77 -1.90 -0.27; O -0.37 1.52 3.08", "formation_energy_eV": {"r²SCAN": 2.08, "HSE06": 2.2, "DD-PBE0": 3.08, "HISS": 3.11, "HSE06, relaxed": 2.37}}, {"site": "O 89 (In2Ga)", "its_metals_in_the_perfect_film_(and_how_many_O_each_has)": "Ga at 1.88 Å (5 O), In at 2.08 Å (4 O), In at 2.18 Å (6 O)", "film's_change": {"furthest_move": "In by 1.23 Å", "move_over_0.5_Å": "3 In, 2 Ga, 3 Zn and 10 O", "bonds_broken": "3 In–O, 3 Ga–O and 4 Zn–O", "bonds_made": "2 In–O, 5 Ga–O and 2 Zn–O"}, "atoms_within_3.5_Å_xyz": "O -1.08 -1.37 0.96; O 1.61 0.18 1.21; Ga 0.38 -0.91 2.02; In -2.10 0.48 1.12; In 1.84 1.63 -0.26; O -1.21 2.41 0.82; O 2.42 0.30 -1.77; O -0.81 0.81 -2.83; O 0.25 -2.78 -1.35; In 1.94 -1.72 -1.79; Ga -0.27 -3.19 0.34; O -0.78 0.32 3.15; O 1.15 -2.74 1.45; O -3.07 1.21 -0.89", "formation_energy_eV": {"r²SCAN": 2.24, "HSE06": 2.42, "DD-PBE0": 3.32, "HISS": 3.45, "HSE06, relaxed": 2.55}, "notes": ["Here or in a minimum beside it the film itself has relaxed for good, for which 0.05 eV, from the search, was added to every method's energy."]}], "lowest_at_charge_0,_from_222_starts": [{"site": "O 143 (In2Zn)", "trapped_electrons": {"of_the_highest_filled_level": "In with 3 O has 23% (and gains 0.71 e), Zn with 2 O has 18% (and gains 0.37 e)", "closest_of_those_metals": "In–Zn at 2.68 Å, against 3.20 in the perfect film"}, "film's_change": {"furthest_move": "Zn by 0.52 Å", "move_over_0.5_Å": "1 Zn", "bonds_broken": "1 Zn–O"}, "atoms_within_3.5_Å_xyz": "Zn -1.38 -0.30 0.45; In 0.65 0.92 1.70; In 0.98 -0.14 -2.33; O 1.88 -1.59 -0.95; O 0.55 1.81 -1.92; O -0.14 -2.80 0.89; O -2.62 -0.97 -0.94; O 2.69 0.50 1.11; O -2.57 0.74 1.51; O -1.15 2.95 0.13; Ga 3.23 -0.48 -0.31", "formation_energy_eV": {"r²SCAN": 2.68, "HSE06": 2.35, "DD-PBE0": 2.37, "HISS": 2.58, "HSE06, relaxed": 2.38}}, {"site": "O 123 (In3Zn)", "trapped_electrons": {"of_the_highest_filled_level": "In with 3 O has 31% (and gains 0.95 e), Zn with 4 O has 5% (and gains 0.08 e)", "closest_of_those_metals": "In–Zn at 3.00 Å, against 3.38 in the perfect film"}, "film's_change": {"furthest_move": "In by 1.29 Å", "move_over_0.5_Å": "3 In, 2 Ga, 3 Zn and 6 O", "bonds_broken": "6 In–O, 2 Ga–O and 2 Zn–O", "bonds_made": "3 In–O, 3 Ga–O and 3 Zn–O"}, "atoms_within_3.5_Å_xyz": "In -0.63 0.60 0.35; O 0.71 -2.01 0.61; In -0.46 -2.07 -1.13; O -1.41 -0.13 2.23; O -2.32 -1.27 -0.57; Zn 1.32 1.74 -1.62; O 2.28 -0.08 -1.49; Ga 2.39 -1.43 -0.13; O -1.93 1.75 -1.39; O -1.17 2.50 1.34; O -0.40 -0.86 -3.02; O 2.81 -0.67 1.57; Ga -1.11 1.00 -2.99; O 0.55 3.28 -0.63; In 0.35 -0.52 3.37", "formation_energy_eV": {"r²SCAN": 3.1, "HSE06": 2.91, "DD-PBE0": 3.05, "HISS": 3.63, "HSE06, relaxed": 2.94}}], "level_(+2/0)_from_the_conduction_edge_eV": {"r²SCAN": 0.3, "HSE06": 0.07, "DD-PBE0": -0.35, "HISS": -0.27, "HSE06, relaxed": 0.01}, "methods_agree_on_its_sign": false, "notes": ["The defect was undone at 62 minima of charge +2, and gains of up to 0.23 eV were added back at 38 of all 463."], "run_times": ["rough r²SCAN relaxations of a search, in our DFT code, 127 runs (173 atoms): 147 to 4,549 s each on 4 vCPUs (AMD EPYC, Intel Xeon).", "relaxations with a learned potential, and not DFT, 2 runs (173 atoms): 68 to 69 s each on one shared H100.", "anneals by molecular dynamics, and relaxations with a learned potential, and not DFT, 2 runs (173 atoms): 132 to 174 s each on one shared H100.", "r²SCAN single points at the search's sites, with the search for lower states, in our DFT code, 7 runs (173 atoms): 47 to 112 s each on one H100.", "r²SCAN relaxation and single point, in our DFT code, 12 runs (173 to 174 atoms): 179 to 716 s each on 8 vCPUs (AMD EPYC, Intel Xeon).", "single points in HSE06, DD-PBE0, HISS, with the search for lower states, in our DFT code, 21 runs (173 to 174 atoms): 40 to 70 s each on one H100.", "HSE06 relaxation and single point, in our DFT code, 12 runs (173 to 174 atoms): 23 to 38 s each on one H100.", "rough r²SCAN relaxations of a search, in our DFT code (174 atoms): 38 s on 8 vCPUs (AMD EPYC).", "single points in r²SCAN, HSE06, DD-PBE0, HISS, with the search for lower states, in our DFT code (174 atoms): 139 s on one H100.", "single points in HSE06, with the search for lower states, in our DFT code (174 atoms): 41 s on one H100.", "the whole cell's rough r²SCAN force constants, by finite differences, in our DFT code, 16 runs (173 atoms): 129 to 194 s each on one H100.", "r²SCAN saddle search and single point, in our DFT code, 9 runs (173 atoms): 410 to 833 s each on 8 vCPUs (Intel Xeon).", "HSE06 saddle search and single point, in our DFT code, 9 runs (173 atoms): 31 to 60 s each on one H100.", "the molecule O₂ in each method, in our DFT code (2 atoms): 42 s on one H200."]}